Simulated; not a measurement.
{"formula": "Sr3Zn2Al9", "space_group": "Immm", "property": "orbital make-up of the electronic states", "method": {"name": "r²SCAN, with Löwdin's projections of the states", "program": "our DFT code", "known_error": "In our tests on 61 crystals, our DFT code and VASP agreed within 0.05 eV on a centre and 1 point on a share nine times in ten, but another choice of orbitals often changes a share by 10 to 60% of itself, and typically moves a centre by 0.1 eV, or by 0.3 for an early metal's d and 0.7 for a metal's p."}, "notes": ["Our DFT code projects the states on free atoms' orbitals, made orthogonal by Löwdin's method, and our own script averages over energy, so counts and shares are approximate.", "A shell's centre is the mean energy of the middle 80% of its filled states, over all its element's atoms, and its marks are the means around their 10% and 90% points. Its count includes its share of the bonds, so a formally empty shell has one too.", "In our tests against measurement (in arXiv:1505.05245 and arXiv:2007.11150), r²SCAN put the d states of Zn and Cd 1.6 to 3.2 eV too high.", "Energies are from the Fermi level, and states are counted down to −17 eV. A shell may have gaps between its marks, so its centre is a mean and needn't be a level. Weight in a distant band can pull a mark far out, and the centre too.", "Densities of states are of both spins, and are converged to about 5%, except beside narrow peaks and in dips. Those at the Fermi level are averaged over about 0.1 eV, so beside a steep edge they take in its tail.", "The rest of the states lies in shells that aren't named, such as most elements' outer s, or in no orbital, as between the atoms. Most metals' empty p shells aren't projected on, so their neighbours' counts and shares take in part of that weight.", "The empty d shell of Sr is projected on for the shares, and not for the counts.", "The d shell of Sr is wide enough to take in part of the neighbours' states, so its weight at the Fermi level can be too high."], "values": {"filled_shells": {"Zn 3d": {"electrons_per_atom": 9.9, "centre_eV": -7.69, "lower_mark_eV": -7.8, "upper_mark_eV": -7.5}, "Al 3p": {"electrons_per_atom": 2.5, "centre_eV": -2.82, "lower_mark_eV": -6.6, "upper_mark_eV": -0.7}}, "states_at_the_fermi_level_per_eV_per_atom": 0.34, "mean_states_per_eV_per_atom_in_ranges_from_the_fermi_level": {"−1.5 to 0 eV": 0.4, "−0.3 to 0 eV": 0.35, "0 to 0.3 eV": 0.35, "0 to 1.5 eV": 0.34}, "shares_at_the_fermi_level_percent": {"Al 3p": 48, "Sr 4d": 28, "the rest": 23}, "states_at_the_fermi_level_per_eV_per_atom_of_its_element": {"Sr 4d": 0.45, "Zn 3d": 0.011, "Al 3p": 0.26}}, "structure": {"cell": {"a": 4.503, "b": 10.248, "c": 12.981}, "sites": [["Sr", "2a", 0, 0, 0], ["Sr", "4i", 0, 0, 0.3097], ["Zn", "4h", 0, 0.2087, 0.5], ["Al", "2d", 0.5, 0, 0.5], ["Al", "8l", 0, 0.2782, 0.1363], ["Al", "8l", 0, 0.3647, 0.3402]], "relaxed_in": "r²SCAN", "starting_structure": "a calculated one from the Alexandria database"}, "ground_state": {"method": "r²SCAN", "program": "our DFT code", "energy_above_hull_meV_per_atom": 101, "magnetic_order": "none"}, "notes_on_the_results": {"notes": ["Within 1.5 eV of the Fermi level the density of states, per eV and atom and averaged over about 0.1 eV, is highest (0.56) at −1.40 eV. Within 1.5 eV of the Fermi level it is lowest (0.28) at +0.90 eV."]}, "run_times": {"this_property": ["Our DFT code, r²SCAN single point with density of states, 2 runs (14 atoms, 9×9×9 k-mesh, 16×16×16 k-mesh for the density of states): 74 to 91 s each on 16 vCPUs (AMD EPYC).", "Of these, the runs added for the analysis of the shells (methods run: r²SCAN) used 20 vCPU-minutes.", "Of these, the runs added for the analysis of the Fermi level (methods run: r²SCAN) used 24 vCPU-minutes.", "A calculation may also rest on runs that weren't added for it."]}}